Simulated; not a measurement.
{"property": "XPS core-level shifts at a defect", "host": "silicon", "formula": "Si", "space_group": "Fd-3m", "defect": "Ta on a site of Si", "symbol": "Ta_Si(+1)", "charge": 1, "series": ["Core-level shifts of Ta in silicon", "Core-level shifts of the host's atoms around a guest on a site of Si in silicon"], "method": "Every value is calculated by DFT, and not measured, in the plane-wave PAW program VASP 6.6.1. The cell has 216 sites, on a lattice from r²SCAN in our DFT code, with one mean-value k-point, a cutoff of 320 eV and the PAW files Si_GW and Ta_pv. The start is the lowest state of this charge in an earlier search of many sites, shapes and spins, in r²SCAN and HSE06. Its relaxation is in the meta-GGA r²SCAN, as a closed shell. That state's bonds, charges and core levels are used to choose at most three atoms, within 5.5 Å of the defect. On that structure, r²SCAN, the screened hybrid HSE06 and the GGA PBEsol give each one's binding energy as the difference of two total energies (ΔSCF), without and with a whole core hole. Its electron leaves the cell, the valence electrons relax, and the atoms and the other core electrons are held. The hole has no spin, and there is no spin–orbit coupling. Such an energy holds a constant of the PAW file, so only its shift is given, from a reference in the same supercell. Our own code aligns each cell with the perfect one by its far atoms' core levels, and takes out the potential of a charged defect's images, as Kumagai and Oba's point charges (Phys. Rev. B 89, 195205) in the crystal's calculated static permittivity. The warm-ups start from neutral atoms' density, which in a charged cell draws a harmless warning from VASP's mixer (BRMIX).", "definitions": "A positive shift is to a higher binding energy. It's that between two peaks of one sample, with one Fermi level, in the limit of few defects. A defect that moves the Fermi level also moves all the peaks together, which isn't counted. A charged defect's own potential is counted, with no screening by free carriers or by a nearby defect of the other sign. The initial-state part is from the Kohn–Sham core level in the ground state, and the screening part is the rest, which is negative where the electrons screen the hole better than at the reference. The final state is the one that an SCF with a closed shell reached, and there are no satellites, widths or intensities. Few atoms lie beside a dilute defect, so a shift doesn't show that its peak could be seen. A small v is a vacancy.", "lab_check": "This method missed its lab check, whose mark was a mean miss of 25%. On 36 shifts of a host's atom with one or two known bonds changed, r²SCAN's mean miss was 0.63 eV, or 56% of the measured shifts' mean size (59% in HSE06 and 52% in PBEsol). Of the 34 that were measured at 0.3 eV or more, it gave 33 the right sign and 1 almost no shift, but it gave the smaller shift of Si–H in silicon the wrong sign. All are lines of O, C, Si, Ge or As, so no metal's line was checked, and none was measured at a lone defect in a bulk crystal. They are of the same bond at a surface, at an interface or in a film, where its strain, screening and charge differ. Our shift was too large in 13 of the 14 where our defect was charged (mostly O–H), and too small in 15 of the 22 where it was neutral. On 6 shifts between two forms of a guest, mostly in heavily doped or implanted samples, r²SCAN's mean miss was 2.55 eV (89%), with every sign right. Most of that miss is from two shifts in SiO₂ between forms of opposite charge, which it made about 2.5 times too large.", "known_error": "In our tests in r²SCAN, a cell about twice as large moved 35 shifts at 16 charged defects by a mean 0.02 eV (1.5% of their mean size) and at most 0.08, and 12 shifts at 6 neutral ones by a mean 0.04 eV (6%) and at most 0.15, at a deep defect in silicon. A cutoff of 600 eV with harder PAW files for the light elements moved 20 shifts by a mean 0.01 eV (0.7%). Like atoms' core levels in the perfect cells differ by up to 0.04 eV, and mostly by under 0.01, so a shift of under 0.1 eV means little. Searching 47 defects again, with three times the random moves, found a state that was over 0.1 eV lower at 5 of their 154 stable charges (3%), all in oxides.", "notes": ["With one k-point, atoms that should be alike beside a deep defect in silicon can differ in their places and shifts, and the most shifted of them is the one given. ", "In our test on one pair of gas molecules, the frozen core of this PAW file for Ta made the Ta 4f shift 16% larger than all-electron ΔSCF's in PySCF.", "In our tests on a few gas molecules, the frozen core of this PAW file for Si made Si 2p shifts about 10% larger than all-electron ΔSCF's in PySCF with bonds to F or Cl, and about 20% with bonds to O."], "lines": [{"line": "Ta 4f", "atom": "Ta1", "which": "the defect's own Ta", "neighbours_in_r²SCAN": "7 Si at 2.46 to 3.17 Å", "against": "the line of Ta_i(-1) in the same crystal", "note": "With the hole the far atoms feel only part of the charge that they do of a hole in the perfect crystal (52% in r²SCAN). So some charge may have fallen towards that hole, or another final state may lie close by, and this shift is less sure.", "shift_eV": {"r²SCAN": 1.99, "HSE06": 2.31}, "no_value": {"PBEsol": "With the core hole, the far atoms feel about half of the usual charge or less, by a rough test of ours. So unless a filled defect level is only polarised, the valence band may have given the defect much of an electron, leaving a hole spread over the cell, whose energy this cell can't give."}, "agreement_between_methods": "The two methods agree on the sign. They span 0.32 eV, or 15% of their mean size.", "parts_in_r²SCAN_eV": {"initial_state": 2.0, "screening": -0.01}, "alignment_and_images_included_in_r²SCAN_eV": 0.36, "reference_sites_in_r²SCAN": [{"neighbours": "10 Si at 2.44 to 2.77 Å"}]}, {"line": "Si 2p", "atom": "Si5", "which": "the Si whose bonds the defect changes most, or one of several such, which is on or near a site of its own, 2.7 Å from the nearest part of the defect", "neighbours_in_r²SCAN": "3 Si at 2.42 Å and 1 Ta at 2.73 Å", "against": "the line of Si in the perfect crystal", "shift_eV": {"r²SCAN": 0.24, "HSE06": 0.29, "PBEsol": 0.24}, "agreement_between_methods": "The three methods agree on the sign. They span 0.05 eV, or 19% of their mean size.", "parts_in_r²SCAN_eV": {"initial_state": 0.35, "screening": -0.11}, "alignment_and_images_included_in_r²SCAN_eV": 0.2, "reference_sites_in_r²SCAN": [{"neighbours": "4 Si at 2.36 Å"}]}, {"line": "Si 2p", "atom": "Si6", "which": "of the Si at and around the defect, the one with the largest initial-state shift, which is on or near a site of its own, 3.2 Å from the nearest part of the defect", "neighbours_in_r²SCAN": "4 Si at 2.36 to 2.43 Å and 1 Ta at 3.16 Å", "against": "the line of Si in the perfect crystal", "shift_eV": {"r²SCAN": 0.46, "HSE06": 0.48, "PBEsol": 0.43}, "agreement_between_methods": "The three methods agree on the sign. They span 0.05 eV, or 11% of their mean size.", "parts_in_r²SCAN_eV": {"initial_state": 0.53, "screening": -0.07}, "alignment_and_images_included_in_r²SCAN_eV": 0.19, "reference_sites_in_r²SCAN": [{"neighbours": "4 Si at 2.36 Å"}]}], "structure_in_r²SCAN": {"shape": "One Ta lies 0.81 Å from a 4-fold site of Si, with 7 Si at 2.46 to 3.17 Å.", "largest_force_eV_per_Å": 0.02, "triplet_above_the_closed_shell_at_this_structure_and_k_point_eV": 0.9, "nearest_and_most_shifted_atoms": {"columns": "atom, x, y and z (Å from the defect's middle), and initial-state shift (eV; Si 2p and Ta 4f) from its own site in the perfect crystal, or for one of the defect's own atoms from its reference", "rows": ["Ta1 0.000 0.000 0.000 +2.00", "Si2 0.918 0.919 2.085 +0.02", "Si3 -2.084 0.919 -0.919 +0.02", "Si4 0.919 -2.084 -0.919 +0.02", "Si5 -1.575 -1.574 1.575 +0.35", "Si6 2.210 2.210 0.490 +0.53", "Si7 2.211 -0.490 -2.211 +0.53", "Si8 -0.490 2.211 -2.211 +0.53", "Si9 3.603 0.873 -0.873 +0.38", "Si10 0.873 0.873 -3.603 +0.38", "Si11 0.873 3.604 -0.873 +0.38", "Si12 -0.505 -3.275 -2.331 +0.28", "Si13 2.331 -0.505 3.275 +0.28", "Si14 -3.275 2.331 0.505 +0.28", "Si15 2.331 -3.275 0.505 +0.28", "Si16 -3.275 -0.505 -2.331 +0.28", "Si17 3.592 3.592 1.855 +0.41", "Si18 3.592 -1.855 -3.593 +0.41", "Si19 -1.856 3.593 -3.592 +0.41"]}, "references": {"Ta_i(-1)": "One Ta lies between the sites, with 10 Si at 2.44 to 2.77 Å."}, "primitive_cell_Å": ["0.0000 2.7221 -2.7221", "-2.7221 -2.7221 0.0000", "0.0000 2.7221 2.7221"], "supercell_matrix": [[-3, -6, -3], [-3, 0, 3], [-3, 0, -3]], "nearest_image_Å": 16.3}, "run_times": ["r²SCAN relaxation in VASP, with core levels and a triplet's single point, 2 runs (216 to 217 atoms): 1,089 to 1,092 s each on 16 vCPUs (AMD EPYC).", "r²SCAN relaxation of the perfect cell in VASP, with core levels and Bader charges (216 atoms): 466 s on 16 vCPUs (AMD EPYC).", "r²SCAN single point in VASP, and its Bader charges in critic2 (216 atoms): 447 s on 16 vCPUs (Intel Xeon).", "r²SCAN single points without a core hole and with each, in VASP, from a semilocal warm-up, 3 runs (216 to 217 atoms): 488 to 1,128 s each on 16 vCPUs (AMD EPYC, Intel Xeon).", "HSE06 single point without a core hole, in VASP, from a semilocal warm-up, 3 runs (216 to 217 atoms): 1,251 to 1,610 s each on 16 vCPUs (AMD EPYC).", "HSE06 single point with a core hole, in VASP, from a semilocal warm-up, 5 runs (216 to 217 atoms): 870 to 1,438 s each on 16 vCPUs (AMD EPYC, Intel Xeon).", "PBEsol single points without a core hole and with each, in VASP, from a semilocal warm-up, 3 runs (216 to 217 atoms): 297 to 750 s each on 16 vCPUs (AMD EPYC).", "PBEsol single point without a core hole, in VASP, from a semilocal warm-up (216 atoms): 156 s on 16 vCPUs (AMD EPYC)."]}